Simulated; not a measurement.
{"formula": "ScMg3", "space_group": "P6_3/mmc", "property": "electric field gradients and quadrupole couplings", "method": {"name": "r²SCAN", "program": "dft", "known_error": "In our tests on 74 crystals, 83 quadrupole couplings of various elements lay typically 10% from the measured ones, and within 25% four times in five, though small ones can be far off."}, "notes": ["The gradients are for atoms at rest. Vzz is the tensor's principal value of largest size. A coupling is the size of eQVzz/h, for the isotope's tabulated quadrupole moment Q (Stone, IAEA, INDC(NDS)-0833, 2021)."], "caution": "Some of these results are doubtful; see the notes after them.", "structure": {"cell": {"a": 6.433, "c": 5.092}, "sites": [["Sc", "2c", "1/3", "2/3", 0.25], ["Mg", "6h", 0.8336, 0.6672, 0.25]], "relaxed_in": "r²SCAN", "starting_structure": "a calculated one from the Alexandria database"}, "values": {"sites": {"Sc": {"Vzz_1e21_V_per_m2": 1.03, "asymmetry": 0.03, "Vzz_axis": "along c", "isotope": "45Sc", "quadrupole_coupling_size_MHz": 5.49, "highest_NQR_line_MHz": 1.18}, "Mg": {"Vzz_1e21_V_per_m2": 0.67, "asymmetry": 0.7, "isotope": "25Mg", "quadrupole_coupling_size_MHz": 3.21, "highest_NQR_line_MHz": 0.893}}}, "ground_state": {"method": "r²SCAN", "program": "dft", "energy_above_hull_meV_per_atom": 0, "magnetic_order": "none"}, "notes_on_the_results": {"notes": ["At Mg, a coarser mesh of k-points may change the gradient by up to a quarter, or by 0.04 × 10²¹ V/m² where it is small.", "The remaining notes are on the crystal's structure and ground state.", "The crystal's relaxation began in space group Cmcm with 8 atoms in the primitive cell, and ended within 0.03 Å of the higher symmetry of space group P6_3/mmc."]}, "run_times": {"this_property": ["r²SCAN single point with electric field gradients, 2 runs (8 atoms): 9 s (1,100 k-points) and 10 s (2,160 k-points) on 16 vCPUs (AMD EPYC)."]}}